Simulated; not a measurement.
{"formula": "V6InGa", "space_group": "Pm-3", "property": "relaxed structure and formation energy", "method": {"name": "r²SCAN", "program": "dft", "known_error": "On magnetic metals in our tests, it missed measured formation enthalpies by 0.08 eV per atom and volumes by 2% on average. Its competing phases and elements may have used any of our builds. Put on one zero, their energies agreed within 0.13 meV per atom in nine of ten, but about one magnetic run in fifty ended in another state."}, "notes": ["A learned potential took the relaxation's first steps, and DFT finished it. No distortion of lower symmetry was looked for, except any that an order of spins or orbitals brings, so the crystal may be unstable against one.", "The hull is built from a list of measured and predicted phases of these elements, in the same method. Most of those were relaxed by a learned potential and then loosely by DFT, which in a few left the potential's cell as it was.", "In our tests the cohesive energies of 22 transition metals missed by 0.4 eV per atom on average, and a compound carries its elements' errors in proportion.", "The states at the Fermi level are averaged over about 0.1 eV.", "The formation energy is relative to bcc V, tetragonal In and α-Ga.", "Our list of phases has no other structure of this formula, so none was compared.", "r²SCAN can give a metal moments that are too large, or that the real one lacks, and can choose the wrong order."], "caution": "Some of these results are doubtful; see the notes after them.", "structure": {"cell": {"a": 4.932}, "sites": [["V", "6f", 0.2573, 0, 0.5], ["In", "1a", 0, 0, 0], ["Ga", "1b", 0.5, 0.5, 0.5]], "relaxed_in": "r²SCAN", "before_relaxation": {"source": "a guess, made by putting other elements into another crystal's structure, and relaxing or resizing it with learned potentials", "space_group": "Pm-3", "cell": {"a": 4.853}, "sites": [["V", "6f", 0.2604, 0, 0.5], ["In", "1a", 0, 0, 0], ["Ga", "1b", 0.5, 0.5, 0.5]]}}, "values": {"formation_energy_eV_per_atom": -0.097, "energy_above_hull_meV_per_atom": 65, "cohesive_energy_eV_per_atom": 4.26, "band_gap_eV": 0.0, "states_at_fermi_level_per_eV_per_atom": 0.66, "unenhanced_sommerfeld_coefficient_mJ_per_K2_per_mol_of_atoms": 1.55, "density_g_per_cm3": 6.79, "volume_Å3_per_atom": 14.99, "magnetic_order": "antiferromagnetic", "kind_of_order_is_decided_in_this_method": true, "net_moment_μB_per_formula_unit": 0.0, "dimensions_of_bonding": 3, "is_polar": false, "nearest_neighbours_Å": {"V–V": 2.39, "V–Ga": 2.74, "V–In": 2.77}, "neighbours": {"V": "10 V (1 at 2.39, 1 at 2.54 and 8 at 3.02 Å), 2 Ga at 2.74 Å and 2 In at 2.77 Å", "In": "12 V at 2.77 Å [icosahedron]", "Ga": "12 V at 2.74 Å [distorted icosahedron]"}, "lowest_mixture_of_other_formulas": [{"formula": "V7Ga", "space_group": "F4_132", "share_of_atoms": 0.65, "formation_energy_eV_per_atom": -0.147, "structure_is_from": "our own calculations"}, {"formula": "V3Ga", "space_group": "Fm-3m", "share_of_atoms": 0.175, "formation_energy_eV_per_atom": -0.278, "structure_is_from": "our own calculations"}, {"formula": "V2In5", "space_group": "P4/mbm", "share_of_atoms": 0.175, "formation_energy_eV_per_atom": -0.106, "structure_is_by_analogy": true}], "energy_above_that_mixture_meV_per_atom": 65}, "notes_on_the_results": {"notes": ["The relaxed crystal is itself among the listed phases, one built by analogy with a form of V₆GaAl.", "In its magnetic order, a distortion strains the crystal by up to 0.9% and shifts atoms by up to 0.05 Å, which is averaged out in the structure that is given."]}, "run_times": {"relaxation_and_ground_state": ["The learned potential PET-OMat, first guess at the structure, which DFT may not use (8 atoms): 10 s on 4 vCPUs (AMD EPYC).", "r²SCAN single point, 13 runs (8 atoms): from 6 s (432 k-points, light settings) to 29 s (432 k-points, spin-polarised, light settings) on 4 vCPUs (AMD EPYC), summing to 3.6 min.", "r²SCAN single point, 11 runs (spin-polarised): from 10 s (16 atoms, 6×6×6 k-mesh, light settings) to 28 s (16 atoms, 216 k-points, light settings) on 16 vCPUs (AMD EPYC), summing to 3.0 min.", "r²SCAN relaxation, 3 runs (8 atoms, 432 k-points, spin-polarised, 6 steps): 12 to 22 s each on 16 vCPUs (AMD EPYC), summing to 51 s.", "r²SCAN single point (8 atoms, 432 k-points, spin-polarised, light settings): 2.5 min on 16 vCPUs (AMD EPYC).", "r²SCAN single point with band energies (8 atoms, 686 k-points, bands at 342 k-points, spin-polarised): 34 s on 16 vCPUs (AMD EPYC).", "Together these used 2.1 vCPU-hours."]}}